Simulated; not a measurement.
{"formula": "Hf2TiAuC", "space_group": "P4/mmm", "property": "Mössbauer parameters", "of": {"nucleus": "197Au"}, "method": {"name": "r²SCAN", "program": "dft", "known_error": "Those of linear gold(I) were 11 to 38% too small, and those of square-planar gold(III) up to 1.9 mm/s off, most of all where the measured one is near zero."}, "notes": ["Spin–orbit coupling is left out, which can move the gradients at and beside Hf and Au. In our tests it moved some heavy elements' by next to nothing, and Bi's in Bi₂Se₃ by over half.", "The line was fitted to shifts from −1.47 to +2.45 mm/s, so one outside that range may be further off."], "structure": {"cell": {"a": 4.436, "c": 4.191}, "sites": [["Hf", "2e", 0, 0.5, 0.5], ["Ti", "1a", 0, 0, 0], ["Au", "1c", 0.5, 0.5, 0], ["C", "1b", 0, 0, 0.5]], "relaxed_in": "r²SCAN", "starting_structure": "a calculated one from the Alexandria database"}, "values": {"sites": {"Au": {"isomer_shift_mm_per_s": null, "quadrupole_splitting_mm_per_s": -0.5, "Vzz_1e21_V_per_m2": -4.69, "asymmetry": 0, "Vzz_axis": "along c"}}}, "ground_state": {"method": "r²SCAN", "program": "dft", "energy_above_hull_meV_per_atom": 64, "magnetic_order": "none"}, "notes_on_the_results": {"notes": ["The parameters are for atoms at rest. Velocities are for the γ ray of 77.3 keV. The splitting has the sign of eQVzz, for the ground level's tabulated quadrupole moment Q of +547 mb (Stone, IAEA, INDC(NDS)-0833, 2021).", "At Au the isomer shift comes out as +3.85 mm/s.", "By Löwdin's projections in the DFT code, Au's d orbitals hold 9.47 electrons, and dxy + dx²−y² − (dxz + dyz)/2 − dz² is +0.03, with z along the axis of Vzz. These counts move charge from anions to cations, so they compare only between sites with like neighbours, and to about 0.03 electron. A positive imbalance makes Vzz more positive, but uneven p orbitals, which aren't counted, often outweigh it.", "The isomer shift is against a source in Pt, from the density at the nucleus by a straight line that is fitted to the measured shifts of 12 sites. It misses those by nearly a fifth of their range, so the shift isn't given as a value."]}, "run_times": {"this_property": ["r²SCAN single point with electric field gradients (5 atoms, 4,732 k-points): 1.7 min on 4 vCPUs (Intel Xeon).", "r²SCAN single point with electric field gradients on a coarser k-mesh as a check (5 atoms, 2,156 k-points): 23 s on 4 vCPUs (Intel Xeon).", "r²SCAN single point (5 atoms, 1,024 k-points): 16 s on 4 vCPUs (AMD EPYC).", "Together these used 9.3 vCPU-minutes."]}}